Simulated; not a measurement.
{"formula": "VCoB3", "space_group": "Cmcm", "property": "surface energy and work function", "of": {"face": "(1 1 0)", "termination": "V, with Co at 0.38 Å beneath it as cut"}, "method": {"name": "r²SCAN on a slab", "program": "dft", "known_error": "In our r²SCAN tests, work functions were 0.2 eV too low on average and up to 0.7 (37 faces of 16 crystals), and five elements' mean surface energies within 21% of measurement; compounds' are untested."}, "notes": ["The slab has no spin, so any moment that Co would take up at the face is left out.", "The surface stress is rough: in our test on one face of a metal, it went from 0.8 to 1.9 N/m with the mesh and the thickness.", "The cut breaks 45.9 V–B (2.27 to 2.36 Å), 23.0 Co–B (2.03 to 2.15 Å), 15.3 V–V (2.99 Å) and 7.7 Co–Co (2.64 Å) bonds per nm², for the two new faces together.", "The slab is bare and stoichiometric. A learned potential (PET-OMat) chose its cut and starting positions, from which r²SCAN relaxed it. A reconstruction may have been missed, and no other thickness was tried."], "structure": {"cell": {"a": 2.989, "b": 17.376, "c": 2.965}, "sites": [["V", "4c", 0, 0.0747, 0.25], ["Co", "4c", 0, 0.7959, 0.25], ["B", "4c", 0, 0.3751, 0.25], ["B", "4c", 0, 0.4749, 0.25], ["B", "4c", 0, 0.6797, 0.25]], "relaxed_in": "r²SCAN", "starting_structure": "a calculated one from the Materials Project", "slab": {"atoms": 40, "thickness_A": 11.8, "surface_cell": {"a": 2.96, "b": 8.82, "gamma": 90.0}}}, "values": {"surface_energy_J_per_m2": 3.78, "work_function_eV": 4.35, "tensile_surface_stress_averaged_over_directions_N_per_m": 1.8, "outer_atoms_move_out_from_slab_middle_A": {"V": -0.17}}, "ground_state": {"method": "r²SCAN", "program": "dft", "energy_above_hull_meV_per_atom": 0, "magnetic_order": "none"}, "run_times": {"this_property": ["The learned potential PET-OMat, first guess at the structure, which DFT may not use (10 atoms): 9 s on 4 vCPUs (Intel Xeon).", "The learned potential PET-OMat, screening and relaxations of candidate slabs, 4 runs (at most 112 atoms): from 25 s (1 face) to 3.0 min (14 faces) on 16 vCPUs, summing to 5.0 min.", "r²SCAN relaxation in a fixed cell, 3 runs (cell with vacuum, 5 steps): from 18 s (20 atoms, 169 k-points) to 59 s (40 atoms, 65 k-points) on 16 vCPUs (AMD EPYC), summing to 1.7 min.", "r²SCAN single point, 5 runs: from 15 s (10 atoms, 3,059 k-points) to 47 s (40 atoms, 133 k-points, cell with vacuum) on 16 vCPUs (AMD EPYC), summing to 2.4 min.", "r²SCAN single point (10 atoms, 2,888 k-points): 43 s on 4 vCPUs (Intel Xeon 6975P-C).", "Together these used 2.5 vCPU-hours.", "These runs were for 3 cuts of its faces together."]}}